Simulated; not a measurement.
{"material": "amorphous Nb₀.₈Ta₀.₂O₂.₅ on 4H-SiC", "family": "amorphous insulators on GaN and silicon carbide", "design": {"channel": "4H-SiC", "host": "Nb", "guest": "Ta", "share": 0.2, "nitrogen": 0}, "what": "one periodic stack of amorphous Nb₀.₈Ta₀.₂O₂.₅ and 4H-SiC(0001), with two interfaces", "formula": "Nb21Ta5C120H24O77Si120", "method": "Quenched from the melt with the learned potential PET-MAD, and partly relaxed in r²SCAN with the channel's inner planes held. The barriers use this stack's line-up, HSE06 edges for the channel, and dielectric-dependent PBE0 edges for the vibrating glass. The channel is two mirrored halves, whose backs are capped with hydrogen and face each other across a gap.", "check_against_measurements": {"summary": "Barriers for holes were compared with 18 photoemission values from three groups, mostly of simple oxides on GaN. A change of insulator within one group's values was 0.63 eV off, against 1.03 eV for predicting no change, but among the metal oxides alone it was hardly better than predicting no change. Barriers for electrons failed the same check (1.6 eV off, no better than no change), and oxynitrides, the interface's own dipole and the other properties are unchecked.", "properties": {"barrier for holes": {"bar": "missed, with an error in a change of 0.63 eV, where 0.5 was allowed and predicting no change gives 1.03", "least_change_taken_as_resolved": "0.65 eV"}}, "failed": {"barrier for electrons": "an error in a change of 1.63 eV, against a bar of 0.50 and 1.60 for predicting no change"}}, "known_limit": "Against 12 measured cases on GaN and SiC, ten of this method's conduction edges were within about 0.8 eV, as often high as low. MgO's was about 3 eV too low, and that of an oxide of Al and Ti 1.5 eV too high. So a change in the barrier for electrons between insulators was no better than predicting none.", "caveats": ["By our own rule, a cell is partly crystallised if its cations' strongest Bragg peak is over half a perfect crystal's. Glassy ones have 0.15 to 0.4 of it, and some lie between.", "The hybrid's gaps of these glasses can miss those of real films by about 2 eV either way. Silica's is 9.9 eV against a measured 8.9 (Afanas'ev and Stesmans, 2000), and MgO's barriers on GaN are 2.3 eV for holes and 0.1 for electrons, against a measured 1.2 and 2.8 (Supardan and colleagues, 2019)."], "quench_ps": 13.8, "partly_crystallised": false, "strongest_bragg_peak_of_the_cations": 0.277, "barriers_ev": {"electrons": -0.382, "holes": 2.37}, "r2scan_gap_at_one_k_point_ev": 1.934, "largest_force_left_ev_angstrom": 0.539, "structure_from_learned_potential": {"lattice_angstrom": [[9.228, 5.328, 0.0], [-9.228, 5.328, 0.0], [0.0, 0.0, 47.317]], "sites_fractional": [["Si", 0.0006, 0.5026, 0.5794], ["Si", 0.1633, 0.8308, 0.5791], ["Si", 0.0009, 0.9995, 0.5788], ["Si", 0.1662, 0.3352, 0.5786], ["Si", 0.3311, 0.6658, 0.5774], ["Si", 0.3329, 0.1665, 0.5779], ["Si", 0.4943, 0.4994, 0.5798], ["Si", 0.6614, 0.8314, 0.5791], ["Si", 0.501, 0.0, 0.579], ["Si", 0.6669, 0.3321, 0.5798], ["Si", 0.8339, 0.6724, 0.5805], ["Si", 0.8296, 0.1657, 0.5791], ["C", 0.1656, 0.667, 0.5651], ["C", 0.3323, 0.9986, 0.5664], ["C", 0.1661, 0.1675, 0.5659], ["C", 0.3314, 0.5, 0.5648], ["C", 0.4976, 0.8333, 0.5651], ["C", 0.5005, 0.3345, 0.5667], ["C", 0.6645, 0.6654, 0.5668], ["C", 0.8322, 0.9991, 0.5667], ["C", 0.6652, 0.1668, 0.5653], ["C", 0.8321, 0.5023, 0.5674], ["C", 0.9994, 0.8337, 0.5654], ["C", 0.9976, 0.3331, 0.5665], ["Si", 0.1663, 0.6667, 0.5257], ["Si", 0.3331, 0.9994, 0.5261], ["Si", 0.1665, 0.1668, 0.5259], ["Si", 0.3331, 0.5001, 0.5256], ["Si", 0.4996, 0.8335, 0.5257], ["Si", 0.5004, 0.3338, 0.5263], ["Si", 0.6663, 0.6663, 0.5265], ["Si", 0.833, 0.9997, 0.5263], ["Si", 0.6663, 0.1667, 0.5258], ["Si", 0.833, 0.5006, 0.5267], ["Si", 0.9997, 0.833, 0.5259], ["Si", 0.9995, 0.3334, 0.5262], ["C", 0.1667, 0.5, 0.5128], ["C", 0.3333, 0.8333, 0.5128], ["C", 0.1667, 1.0, 0.5128], ["C", 0.3333, 0.3333, 0.5128], ["C", 0.5, 0.6667, 0.5128], ["C", 0.5, 0.1667, 0.5128], ["C", 0.6667, 0.5, 0.5128], ["C", 0.8333, 0.8333, 0.5128], ["C", 0.6667, 1.0, 0.5128], ["C", 0.8333, 0.3333, 0.5128], ["C", 0.0, 0.6667, 0.5128], ["C", 0.0, 0.1667, 0.5128], ["Si", 0.1667, 0.5, 0.4727], ["Si", 0.3333, 0.8333, 0.4727], ["Si", 0.1667, 1.0, 0.4727], ["Si", 0.3333, 0.3333, 0.4727], ["Si", 0.5, 0.6667, 0.4727], ["Si", 0.5, 0.1667, 0.4727], ["Si", 0.6667, 0.5, 0.4727], ["Si", 0.8333, 0.8333, 0.4727], ["Si", 0.6667, 1.0, 0.4727], ["Si", 0.8333, 0.3333, 0.4727], ["Si", 0.0, 0.6667, 0.4727], ["Si", 0.0, 0.1667, 0.4727], ["C", 0.1667, 0.6667, 0.4594], ["C", 0.3333, 0.0, 0.4594], ["C", 0.1667, 0.1667, 0.4594], ["C", 0.3333, 0.5, 0.4594], ["C", 0.5, 0.8333, 0.4594], ["C", 0.5, 0.3333, 0.4594], ["C", 0.6667, 0.6667, 0.4594], ["C", 0.8333, 0.0, 0.4594], ["C", 0.6667, 0.1667, 0.4594], ["C", 0.8333, 0.5, 0.4594], ["C", 0.0, 0.8333, 0.4594], ["C", 0.0, 0.3333, 0.4594], ["Si", 0.1667, 0.6667, 0.4195], ["Si", 0.3333, 0.0, 0.4195], ["Si", 0.1667, 0.1667, 0.4195], ["Si", 0.3333, 0.5, 0.4195], ["Si", 0.5, 0.8333, 0.4195], ["Si", 0.5, 0.3333, 0.4195], ["Si", 0.6667, 0.6667, 0.4195], ["Si", 0.8333, 0.0, 0.4195], ["Si", 0.6667, 0.1667, 0.4195], ["Si", 0.8333, 0.5, 0.4195], ["Si", 0.0, 0.8333, 0.4195], ["Si", 0.0, 0.3333, 0.4195], ["C", 1.0, 0.5, 0.4063], ["C", 0.1667, 0.8333, 0.4063], ["C", 0.0, 0.0, 0.4063], ["C", 0.1667, 0.3333, 0.4063], ["C", 0.3333, 0.6667, 0.4063], ["C", 0.3333, 0.1667, 0.4063], ["C", 0.5, 0.5, 0.4063], ["C", 0.6667, 0.8333, 0.4063], ["C", 0.5, 1.0, 0.4063], ["C", 0.6667, 0.3333, 0.4063], ["C", 0.8333, 0.6667, 0.4063], ["C", 0.8333, 0.1667, 0.4063], ["Si", 1.0, 0.5, 0.3663], ["Si", 0.1667, 0.8333, 0.3663], ["Si", 0.0, 0.0, 0.3663], ["Si", 0.1667, 0.3333, 0.3663], ["Si", 0.3333, 0.6667, 0.3663], ["Si", 0.3333, 0.1667, 0.3663], ["Si", 0.5, 0.5, 0.3663], ["Si", 0.6667, 0.8333, 0.3663], ["Si", 0.5, 1.0, 0.3663], ["Si", 0.6667, 0.3333, 0.3663], ["Si", 0.8333, 0.6667, 0.3663], ["Si", 0.8333, 0.1667, 0.3663], ["C", 0.1667, 0.6667, 0.353], ["C", 0.3333, 0.0, 0.353], ["C", 0.1667, 0.1667, 0.353], ["C", 0.3333, 0.5, 0.353], ["C", 0.5, 0.8333, 0.353], ["C", 0.5, 0.3333, 0.353], ["C", 0.6667, 0.6667, 0.353], ["C", 0.8333, 0.0, 0.353], ["C", 0.6667, 0.1667, 0.353], ["C", 0.8333, 0.5, 0.353], ["C", 0.0, 0.8333, 0.353], ["C", 0.0, 0.3333, 0.353], ["H", 0.1667, 0.6667, 0.3304], ["H", 0.3333, 0.0, 0.3304], ["H", 0.1667, 0.1667, 0.3304], ["H", 0.3333, 0.5, 0.3304], ["H", 0.5, 0.8333, 0.3304], ["H", 0.5, 0.3333, 0.3304], ["H", 0.6667, 0.6667, 0.3304], ["H", 0.8333, 0.0, 0.3304], ["H", 0.6667, 0.1667, 0.3304], ["H", 0.8333, 0.5, 0.3304], ["H", 0.0, 0.8333, 0.3304], ["H", 0.0, 0.3333, 0.3304], ["Si", 0.0049, 0.5037, 1.0], ["Si", 0.1687, 0.8341, 0.0001], ["Si", 0.0007, 0.0044, 0.9998], ["Si", 0.1757, 0.3343, 0.9971], ["Si", 0.3412, 0.6744, 0.9994], ["Si", 0.3362, 0.1679, 0.0007], ["Si", 0.505, 0.498, 0.997], ["Si", 0.6714, 0.8413, 0.9989], ["Si", 0.5047, 0.0048, 0.0023], ["Si", 0.6704, 0.3363, 0.002], ["Si", 0.8363, 0.6654, 0.998], ["Si", 0.8367, 0.1706, 0.0017], ["C", 0.1719, 0.6693, 0.0133], ["C", 0.3345, 0.0007, 0.0135], ["C", 0.169, 0.1681, 0.0131], ["C", 0.3393, 0.5034, 0.011], ["C", 0.5053, 0.8371, 0.014], ["C", 0.5019, 0.3349, 0.0139], ["C", 0.6694, 0.6692, 0.0107], ["C", 0.8354, 0.0023, 0.0142], ["C", 0.6704, 0.1704, 0.0147], ["C", 0.8385, 0.5032, 0.0139], ["C", 0.0009, 0.835, 0.012], ["C", 0.0082, 0.3374, 0.0121], ["Si", 0.1677, 0.667, 0.0531], ["Si", 0.333, 0.9999, 0.0533], ["Si", 0.1668, 0.1672, 0.0529], ["Si", 0.3345, 0.5004, 0.052], ["Si", 0.501, 0.8334, 0.0534], ["Si", 0.5, 0.3341, 0.0532], ["Si", 0.6669, 0.6668, 0.0519], ["Si", 0.8333, 0.9998, 0.0534], ["Si", 0.6673, 0.1673, 0.0539], ["Si", 0.8345, 0.5011, 0.0533], ["Si", 0.9997, 0.8333, 0.0525], ["Si", 0.0023, 0.3344, 0.0526], ["C", 0.1667, 0.5, 0.0664], ["C", 0.3333, 0.8333, 0.0664], ["C", 0.1667, 1.0, 0.0664], ["C", 0.3333, 0.3333, 0.0664], ["C", 0.5, 0.6667, 0.0664], ["C", 0.5, 0.1667, 0.0664], ["C", 0.6667, 0.5, 0.0664], ["C", 0.8333, 0.8333, 0.0664], ["C", 0.6667, 1.0, 0.0664], ["C", 0.8333, 0.3333, 0.0664], ["C", 0.0, 0.6667, 0.0664], ["C", 0.0, 0.1667, 0.0664], ["Si", 0.1667, 0.5, 0.1064], ["Si", 0.3333, 0.8333, 0.1064], ["Si", 0.1667, 1.0, 0.1064], ["Si", 0.3333, 0.3333, 0.1064], ["Si", 0.5, 0.6667, 0.1064], ["Si", 0.5, 0.1667, 0.1064], ["Si", 0.6667, 0.5, 0.1064], ["Si", 0.8333, 0.8333, 0.1064], ["Si", 0.6667, 1.0, 0.1064], ["Si", 0.8333, 0.3333, 0.1064], ["Si", 0.0, 0.6667, 0.1064], ["Si", 0.0, 0.1667, 0.1064], ["C", 0.1667, 0.6667, 0.1198], ["C", 0.3333, 0.0, 0.1198], ["C", 0.1667, 0.1667, 0.1198], ["C", 0.3333, 0.5, 0.1198], ["C", 0.5, 0.8333, 0.1198], ["C", 0.5, 0.3333, 0.1198], ["C", 0.6667, 0.6667, 0.1198], ["C", 0.8333, 0.0, 0.1198], ["C", 0.6667, 0.1667, 0.1198], ["C", 0.8333, 0.5, 0.1198], ["C", 0.0, 0.8333, 0.1198], ["C", 0.0, 0.3333, 0.1198], ["Si", 0.1667, 0.6667, 0.1596], ["Si", 0.3333, 0.0, 0.1596], ["Si", 0.1667, 0.1667, 0.1596], ["Si", 0.3333, 0.5, 0.1596], ["Si", 0.5, 0.8333, 0.1596], ["Si", 0.5, 0.3333, 0.1596], ["Si", 0.6667, 0.6667, 0.1596], ["Si", 0.8333, 0.0, 0.1596], ["Si", 0.6667, 0.1667, 0.1596], ["Si", 0.8333, 0.5, 0.1596], ["Si", 0.0, 0.8333, 0.1596], ["Si", 0.0, 0.3333, 0.1596], ["C", 1.0, 0.5, 0.1728], ["C", 0.1667, 0.8333, 0.1728], ["C", 0.0, 0.0, 0.1728], ["C", 0.1667, 0.3333, 0.1728], ["C", 0.3333, 0.6667, 0.1728], ["C", 0.3333, 0.1667, 0.1728], ["C", 0.5, 0.5, 0.1728], ["C", 0.6667, 0.8333, 0.1728], ["C", 0.5, 1.0, 0.1728], ["C", 0.6667, 0.3333, 0.1728], ["C", 0.8333, 0.6667, 0.1728], ["C", 0.8333, 0.1667, 0.1728], ["Si", 1.0, 0.5, 0.2128], ["Si", 0.1667, 0.8333, 0.2128], ["Si", 0.0, 0.0, 0.2128], ["Si", 0.1667, 0.3333, 0.2128], ["Si", 0.3333, 0.6667, 0.2128], ["Si", 0.3333, 0.1667, 0.2128], ["Si", 0.5, 0.5, 0.2128], ["Si", 0.6667, 0.8333, 0.2128], ["Si", 0.5, 1.0, 0.2128], ["Si", 0.6667, 0.3333, 0.2128], ["Si", 0.8333, 0.6667, 0.2128], ["Si", 0.8333, 0.1667, 0.2128], ["C", 0.1667, 0.6667, 0.2262], ["C", 0.3333, 0.0, 0.2262], ["C", 0.1667, 0.1667, 0.2262], ["C", 0.3333, 0.5, 0.2262], ["C", 0.5, 0.8333, 0.2262], ["C", 0.5, 0.3333, 0.2262], ["C", 0.6667, 0.6667, 0.2262], ["C", 0.8333, 0.0, 0.2262], ["C", 0.6667, 0.1667, 0.2262], ["C", 0.8333, 0.5, 0.2262], ["C", 0.0, 0.8333, 0.2262], ["C", 0.0, 0.3333, 0.2262], ["H", 0.1667, 0.6667, 0.2488], ["H", 0.3333, 0.0, 0.2488], ["H", 0.1667, 0.1667, 0.2488], ["H", 0.3333, 0.5, 0.2488], ["H", 0.5, 0.8333, 0.2488], ["H", 0.5, 0.3333, 0.2488], ["H", 0.6667, 0.6667, 0.2488], ["H", 0.8333, 0.0, 0.2488], ["H", 0.6667, 0.1667, 0.2488], ["H", 0.8333, 0.5, 0.2488], ["H", 0.0, 0.8333, 0.2488], ["H", 0.0, 0.3333, 0.2488], ["Nb", 0.7635, 0.1931, 0.8959], ["O", 0.8475, 0.7049, 0.615], ["O", 0.9829, 0.0542, 0.8214], ["O", 0.1498, 0.8182, 0.6137], ["O", 0.5414, 0.115, 0.884], ["Nb", 0.9723, 0.8512, 0.6424], ["O", 0.9297, 0.2049, 0.9151], ["O", 0.161, 0.8209, 0.9654], ["O", 0.5062, 0.3375, 0.9187], ["O", 0.8833, 0.2326, 0.7464], ["O", 0.1495, 0.2941, 0.7756], ["O", 0.1757, 0.5123, 0.6569], ["O", 0.3955, 0.6835, 0.8062], ["O", 0.7706, 0.2926, 0.8609], ["Nb", 0.8296, 0.0595, 0.6839], ["O", 0.3725, 0.9184, 0.9186], ["O", 0.0099, 0.9928, 0.6134], ["O", 0.3239, 0.8071, 0.6553], ["O", 0.1648, 0.6071, 0.9148], ["O", 0.4778, 0.7242, 0.9119], ["O", 0.9445, 0.0253, 0.7599], ["Nb", 0.4961, 0.814, 0.6407], ["O", 0.6691, 0.3142, 0.6145], ["O", 0.3622, 0.7068, 0.965], ["O", 0.707, 0.7982, 0.8216], ["O", 0.2003, 0.3269, 0.9629], ["Nb", 0.3344, 0.1572, 0.6516], ["Ta", 0.6877, 0.4631, 0.9365], ["Nb", 0.4447, 0.3851, 0.7367], ["O", 0.6854, 0.6219, 0.9144], ["Nb", 0.4364, 0.0981, 0.7836], ["O", 0.4673, 0.4918, 0.6139], ["O", 0.5081, 0.0065, 0.968], ["O", 0.5554, 0.4319, 0.7077], ["O", 0.6444, 0.4589, 0.8518], ["Nb", 0.7534, 0.6367, 0.8292], ["O", 0.1646, 0.995, 0.6607], ["Nb", 0.5364, 0.6721, 0.785], ["O", 0.2777, 0.8787, 0.8613], ["Nb", 0.489, 0.8713, 0.9402], ["O", 0.1512, 0.4789, 0.7263], ["O", 0.5137, 1.0, 0.6139], ["Nb", 0.8712, 0.7555, 0.9014], ["O", 0.6696, 0.0109, 0.9207], ["Nb", 0.3254, 0.0218, 0.8897], ["O", 0.3358, 0.1714, 0.9663], ["Nb", 0.0632, 0.6734, 0.9373], ["Ta", 0.5809, 0.2618, 0.8526], ["O", 0.0089, 0.7036, 0.6603], ["O", 0.8366, 0.6466, 0.9635], ["O", 0.8993, 0.6519, 0.8111], ["O", 0.1775, 0.3456, 0.613], ["Nb", 0.1383, 0.6598, 0.6421], ["Nb", 0.7359, 0.0528, 0.7586], ["O", 0.7382, 0.3188, 0.9179], ["Ta", 0.8553, 0.0448, 0.9407], ["O", 0.2533, 0.2704, 0.7249], ["O", 0.5565, 0.0535, 0.7599], ["Nb", 0.3249, 0.2852, 0.9359], ["Ta", 0.7833, 0.9989, 0.8309], ["O", 0.8572, 0.7557, 0.8628], ["O", 0.2914, 0.408, 0.9068], ["O", 0.7299, 0.9913, 0.7162], ["O", 0.0068, 0.1894, 0.6979], ["O", 0.6365, 0.8237, 0.6131], ["O", 0.6352, 0.9796, 0.6598], ["O", 0.8116, 0.1637, 0.6135], ["O", 0.6749, 0.3461, 0.9681], ["O", 0.554, 0.2005, 0.8145], ["O", 0.2381, 0.0648, 0.7827], ["O", 0.6757, 0.8703, 0.9639], ["O", 0.2423, 0.1179, 0.9123], ["O", 0.0144, 0.5235, 0.9655], ["O", 0.5631, 0.9292, 0.8397], ["O", 0.6551, 0.8454, 0.7667], ["O", 0.9842, 0.0155, 0.9654], ["O", 0.5044, 0.1605, 0.661], ["O", 0.4685, 0.6487, 0.6587], ["Nb", 0.0826, 0.1045, 0.7863], ["O", 0.8364, 0.1686, 0.9678], ["O", 0.8119, 0.2291, 0.6686], ["Ta", 0.3733, 0.8108, 0.834], ["O", 0.4518, 0.5562, 0.7534], ["O", 0.3188, 0.319, 0.6628], ["O", 0.3278, 0.6633, 0.6125], ["Nb", 0.6767, 0.1738, 0.6399], ["Nb", 0.0886, 0.3023, 0.7344], ["O", 0.3774, 0.1746, 0.8617], ["O", 0.3093, 0.6349, 0.8594], ["O", 0.8841, 0.5746, 0.9165], ["Nb", 0.3149, 0.4672, 0.6414], ["O", 0.8744, 0.9214, 0.9131], ["O", 0.4861, 0.2653, 0.7609], ["O", 0.347, 0.91, 0.8034], ["O", 0.08, 0.8245, 0.9099], ["O", 0.8682, 0.9133, 0.6655], ["Nb", 0.3087, 0.5833, 0.8972], ["O", 0.3344, 0.1638, 0.6129], ["O", 0.8108, 0.0712, 0.8664], ["O", 0.0147, 0.5213, 0.6135], ["O", 0.6006, 0.551, 0.7997], ["O", 0.5112, 0.4751, 0.9624], ["O", 0.7716, 0.098, 0.7987]]}, "structure_after_r2scan": {"lattice_angstrom": [[9.228, 5.328, 0.0], [-9.228, 5.328, 0.0], [0.0, 0.0, 47.317]], "sites_fractional": [["Si", 0.0019, 0.505, 0.5795], ["Si", 0.1649, 0.834, 0.5792], ["Si", 0.0033, 0.0025, 0.5788], ["Si", 0.1663, 0.3374, 0.5783], ["Si", 0.3321, 0.6679, 0.5773], ["Si", 0.3358, 0.1702, 0.5808], ["Si", 0.4955, 0.5014, 0.58], ["Si", 0.6628, 0.8327, 0.5791], ["Si", 0.5035, 0.0019, 0.5791], ["Si", 0.6696, 0.3341, 0.5801], ["Si", 0.8357, 0.6754, 0.581], ["Si", 0.8321, 0.1671, 0.5788], ["C", 0.1668, 0.6696, 0.5652], ["C", 0.3344, 0.0024, 0.5675], ["C", 0.1693, 0.1702, 0.5666], ["C", 0.3325, 0.502, 0.5648], ["C", 0.499, 0.8349, 0.5651], ["C", 0.502, 0.3359, 0.5675], ["C", 0.6657, 0.6668, 0.567], ["C", 0.8338, 0.0002, 0.5667], ["C", 0.6669, 0.1684, 0.5653], ["C", 0.8336, 0.5049, 0.5676], ["C", 0.0009, 0.836, 0.5655], ["C", 0.9984, 0.3353, 0.5662], ["Si", 0.1665, 0.6672, 0.5257], ["Si", 0.3335, 0.0005, 0.5266], ["Si", 0.1676, 0.1672, 0.5263], ["Si", 0.3334, 0.5004, 0.5256], ["Si", 0.4998, 0.8336, 0.5257], ["Si", 0.5003, 0.3336, 0.5267], ["Si", 0.6665, 0.6662, 0.5266], ["Si", 0.8333, 0.9997, 0.5263], ["Si", 0.6666, 0.1669, 0.5259], ["Si", 0.8331, 0.5011, 0.5268], ["Si", 0.9998, 0.8333, 0.5259], ["Si", 0.9995, 0.3338, 0.5261], ["C", 0.1667, 0.5, 0.5128], ["C", 0.3333, 0.8333, 0.5128], ["C", 0.1667, 1.0, 0.5128], ["C", 0.3333, 0.3333, 0.5128], ["C", 0.5, 0.6667, 0.5128], ["C", 0.5, 0.1667, 0.5128], ["C", 0.6667, 0.5, 0.5128], ["C", 0.8333, 0.8333, 0.5128], ["C", 0.6667, 1.0, 0.5128], ["C", 0.8333, 0.3333, 0.5128], ["C", 0.0, 0.6667, 0.5128], ["C", 0.0, 0.1667, 0.5128], ["Si", 0.1667, 0.5, 0.4727], ["Si", 0.3333, 0.8333, 0.4727], ["Si", 0.1667, 1.0, 0.4727], ["Si", 0.3333, 0.3333, 0.4727], ["Si", 0.5, 0.6667, 0.4727], ["Si", 0.5, 0.1667, 0.4727], ["Si", 0.6667, 0.5, 0.4727], ["Si", 0.8333, 0.8333, 0.4727], ["Si", 0.6667, 1.0, 0.4727], ["Si", 0.8333, 0.3333, 0.4727], ["Si", 0.0, 0.6667, 0.4727], ["Si", 0.0, 0.1667, 0.4727], ["C", 0.1667, 0.6667, 0.4594], ["C", 0.3333, 0.0, 0.4594], ["C", 0.1667, 0.1667, 0.4594], ["C", 0.3333, 0.5, 0.4594], ["C", 0.5, 0.8333, 0.4594], ["C", 0.5, 0.3333, 0.4594], ["C", 0.6667, 0.6667, 0.4594], ["C", 0.8333, 0.0, 0.4594], ["C", 0.6667, 0.1667, 0.4594], ["C", 0.8333, 0.5, 0.4594], ["C", 0.0, 0.8333, 0.4594], ["C", 0.0, 0.3333, 0.4594], ["Si", 0.1667, 0.6667, 0.4195], ["Si", 0.3333, 0.0, 0.4195], ["Si", 0.1667, 0.1667, 0.4195], ["Si", 0.3333, 0.5, 0.4195], ["Si", 0.5, 0.8333, 0.4195], ["Si", 0.5, 0.3333, 0.4195], ["Si", 0.6667, 0.6667, 0.4195], ["Si", 0.8333, 0.0, 0.4195], ["Si", 0.6667, 0.1667, 0.4195], ["Si", 0.8333, 0.5, 0.4195], ["Si", 0.0, 0.8333, 0.4195], ["Si", 0.0, 0.3333, 0.4195], ["C", 1.0, 0.5, 0.4063], ["C", 0.1667, 0.8333, 0.4063], ["C", 0.0, 0.0, 0.4063], ["C", 0.1667, 0.3333, 0.4063], ["C", 0.3333, 0.6667, 0.4063], ["C", 0.3333, 0.1667, 0.4063], ["C", 0.5, 0.5, 0.4063], ["C", 0.6667, 0.8333, 0.4063], ["C", 0.5, 1.0, 0.4063], ["C", 0.6667, 0.3333, 0.4063], ["C", 0.8333, 0.6667, 0.4063], ["C", 0.8333, 0.1667, 0.4063], ["Si", 1.0, 0.5, 0.3663], ["Si", 0.1667, 0.8333, 0.3663], ["Si", 0.0, 0.0, 0.3663], ["Si", 0.1667, 0.3333, 0.3663], ["Si", 0.3333, 0.6667, 0.3663], ["Si", 0.3333, 0.1667, 0.3663], ["Si", 0.5, 0.5, 0.3663], ["Si", 0.6667, 0.8333, 0.3663], ["Si", 0.5, 1.0, 0.3663], ["Si", 0.6667, 0.3333, 0.3663], ["Si", 0.8333, 0.6667, 0.3663], ["Si", 0.8333, 0.1667, 0.3663], ["C", 0.1667, 0.6667, 0.353], ["C", 0.3333, 0.0, 0.353], ["C", 0.1667, 0.1667, 0.353], ["C", 0.3333, 0.5, 0.353], ["C", 0.5, 0.8333, 0.353], ["C", 0.5, 0.3333, 0.353], ["C", 0.6667, 0.6667, 0.353], ["C", 0.8333, 0.0, 0.353], ["C", 0.6667, 0.1667, 0.353], ["C", 0.8333, 0.5, 0.353], ["C", 0.0, 0.8333, 0.353], ["C", 0.0, 0.3333, 0.353], ["H", 0.1667, 0.6667, 0.3304], ["H", 0.3333, 0.0, 0.3304], ["H", 0.1667, 0.1667, 0.3304], ["H", 0.3333, 0.5, 0.3304], ["H", 0.5, 0.8333, 0.3304], ["H", 0.5, 0.3333, 0.3304], ["H", 0.6667, 0.6667, 0.3304], ["H", 0.8333, 0.0, 0.3304], ["H", 0.6667, 0.1667, 0.3304], ["H", 0.8333, 0.5, 0.3304], ["H", 0.0, 0.8333, 0.3304], ["H", 0.0, 0.3333, 0.3304], ["Si", 0.0015, 0.4987, 0.001], ["Si", 0.1647, 0.8312, 0.9999], ["Si", 0.9966, 0.0021, 0.9995], ["Si", 0.1728, 0.3302, 0.9977], ["Si", 0.3374, 0.6689, 0.0001], ["Si", 0.3339, 0.1648, 0.0012], ["Si", 0.5028, 0.4949, 0.9972], ["Si", 0.6678, 0.8374, 0.999], ["Si", 0.5004, 0.9999, 0.0016], ["Si", 0.6671, 0.3335, 0.0017], ["Si", 0.8361, 0.6635, 0.9982], ["Si", 0.8332, 0.1675, 0.0016], ["C", 0.1686, 0.6665, 0.0131], ["C", 0.3316, 0.9969, 0.0133], ["C", 0.1661, 0.1643, 0.0132], ["C", 0.337, 0.4998, 0.0112], ["C", 0.5021, 0.8335, 0.0139], ["C", 0.5, 0.3322, 0.014], ["C", 0.6685, 0.6667, 0.0103], ["C", 0.832, 0.9998, 0.0141], ["C", 0.6667, 0.1671, 0.014], ["C", 0.8357, 0.4999, 0.0138], ["C", 0.9988, 0.8337, 0.0119], ["C", 0.0052, 0.3334, 0.0122], ["Si", 0.1671, 0.6667, 0.0532], ["Si", 0.3324, 0.9991, 0.0533], ["Si", 0.1661, 0.1663, 0.053], ["Si", 0.3341, 0.4996, 0.0522], ["Si", 0.5007, 0.8332, 0.0534], ["Si", 0.4997, 0.3335, 0.0534], ["Si", 0.6668, 0.6666, 0.052], ["Si", 0.8328, 0.9995, 0.0534], ["Si", 0.6664, 0.1666, 0.0537], ["Si", 0.8338, 0.5004, 0.0534], ["Si", 0.9994, 0.8334, 0.0526], ["Si", 0.0017, 0.3335, 0.0528], ["C", 0.1667, 0.5, 0.0664], ["C", 0.3333, 0.8333, 0.0664], ["C", 0.1667, 1.0, 0.0664], ["C", 0.3333, 0.3333, 0.0664], ["C", 0.5, 0.6667, 0.0664], ["C", 0.5, 0.1667, 0.0664], ["C", 0.6667, 0.5, 0.0664], ["C", 0.8333, 0.8333, 0.0664], ["C", 0.6667, 1.0, 0.0664], ["C", 0.8333, 0.3333, 0.0664], ["C", 0.0, 0.6667, 0.0664], ["C", 0.0, 0.1667, 0.0664], ["Si", 0.1667, 0.5, 0.1064], ["Si", 0.3333, 0.8333, 0.1064], ["Si", 0.1667, 1.0, 0.1064], ["Si", 0.3333, 0.3333, 0.1064], ["Si", 0.5, 0.6667, 0.1064], ["Si", 0.5, 0.1667, 0.1064], ["Si", 0.6667, 0.5, 0.1064], ["Si", 0.8333, 0.8333, 0.1064], ["Si", 0.6667, 1.0, 0.1064], ["Si", 0.8333, 0.3333, 0.1064], ["Si", 0.0, 0.6667, 0.1064], ["Si", 0.0, 0.1667, 0.1064], ["C", 0.1667, 0.6667, 0.1198], ["C", 0.3333, 0.0, 0.1198], ["C", 0.1667, 0.1667, 0.1198], ["C", 0.3333, 0.5, 0.1198], ["C", 0.5, 0.8333, 0.1198], ["C", 0.5, 0.3333, 0.1198], ["C", 0.6667, 0.6667, 0.1198], ["C", 0.8333, 0.0, 0.1198], ["C", 0.6667, 0.1667, 0.1198], ["C", 0.8333, 0.5, 0.1198], ["C", 0.0, 0.8333, 0.1198], ["C", 0.0, 0.3333, 0.1198], ["Si", 0.1667, 0.6667, 0.1596], ["Si", 0.3333, 0.0, 0.1596], ["Si", 0.1667, 0.1667, 0.1596], ["Si", 0.3333, 0.5, 0.1596], ["Si", 0.5, 0.8333, 0.1596], ["Si", 0.5, 0.3333, 0.1596], ["Si", 0.6667, 0.6667, 0.1596], ["Si", 0.8333, 0.0, 0.1596], ["Si", 0.6667, 0.1667, 0.1596], ["Si", 0.8333, 0.5, 0.1596], ["Si", 0.0, 0.8333, 0.1596], ["Si", 0.0, 0.3333, 0.1596], ["C", 1.0, 0.5, 0.1728], ["C", 0.1667, 0.8333, 0.1728], ["C", 0.0, 0.0, 0.1728], ["C", 0.1667, 0.3333, 0.1728], ["C", 0.3333, 0.6667, 0.1728], ["C", 0.3333, 0.1667, 0.1728], ["C", 0.5, 0.5, 0.1728], ["C", 0.6667, 0.8333, 0.1728], ["C", 0.5, 1.0, 0.1728], ["C", 0.6667, 0.3333, 0.1728], ["C", 0.8333, 0.6667, 0.1728], ["C", 0.8333, 0.1667, 0.1728], ["Si", 1.0, 0.5, 0.2128], ["Si", 0.1667, 0.8333, 0.2128], ["Si", 0.0, 0.0, 0.2128], ["Si", 0.1667, 0.3333, 0.2128], ["Si", 0.3333, 0.6667, 0.2128], ["Si", 0.3333, 0.1667, 0.2128], ["Si", 0.5, 0.5, 0.2128], ["Si", 0.6667, 0.8333, 0.2128], ["Si", 0.5, 1.0, 0.2128], ["Si", 0.6667, 0.3333, 0.2128], ["Si", 0.8333, 0.6667, 0.2128], ["Si", 0.8333, 0.1667, 0.2128], ["C", 0.1667, 0.6667, 0.2262], ["C", 0.3333, 0.0, 0.2262], ["C", 0.1667, 0.1667, 0.2262], ["C", 0.3333, 0.5, 0.2262], ["C", 0.5, 0.8333, 0.2262], ["C", 0.5, 0.3333, 0.2262], ["C", 0.6667, 0.6667, 0.2262], ["C", 0.8333, 0.0, 0.2262], ["C", 0.6667, 0.1667, 0.2262], ["C", 0.8333, 0.5, 0.2262], ["C", 0.0, 0.8333, 0.2262], ["C", 0.0, 0.3333, 0.2262], ["H", 0.1667, 0.6667, 0.2488], ["H", 0.3333, 0.0, 0.2488], ["H", 0.1667, 0.1667, 0.2488], ["H", 0.3333, 0.5, 0.2488], ["H", 0.5, 0.8333, 0.2488], ["H", 0.5, 0.3333, 0.2488], ["H", 0.6667, 0.6667, 0.2488], ["H", 0.8333, 0.0, 0.2488], ["H", 0.6667, 0.1667, 0.2488], ["H", 0.8333, 0.5, 0.2488], ["H", 0.0, 0.8333, 0.2488], ["H", 0.0, 0.3333, 0.2488], ["Nb", 0.7265, 0.1696, 0.8946], ["O", 0.8517, 0.7118, 0.6156], ["O", 0.9564, 0.9882, 0.8263], ["O", 0.1504, 0.823, 0.6139], ["O", 0.5014, 0.09, 0.8874], ["Nb", 0.9824, 0.8605, 0.6422], ["O", 0.8989, 0.1874, 0.9133], ["O", 0.1461, 0.8099, 0.9647], ["O", 0.4914, 0.3347, 0.9176], ["O", 0.8586, 0.1932, 0.7556], ["O", 0.1159, 0.2409, 0.785], ["O", 0.1745, 0.5206, 0.6575], ["O", 0.3743, 0.6267, 0.8034], ["O", 0.7182, 0.2606, 0.8599], ["Nb", 0.83, 0.06, 0.6855], ["O", 0.3366, 0.8852, 0.9203], ["O", 0.0163, 0.9991, 0.6135], ["O", 0.3275, 0.8138, 0.6548], ["O", 0.1294, 0.5852, 0.9152], ["O", 0.4386, 0.6994, 0.9103], ["O", 0.9174, 0.9759, 0.764], ["Nb", 0.4999, 0.8182, 0.6407], ["O", 0.6784, 0.3176, 0.6147], ["O", 0.353, 0.6928, 0.9654], ["O", 0.6739, 0.7385, 0.8138], ["O", 0.1923, 0.3172, 0.9635], ["Nb", 0.3499, 0.1745, 0.6562], ["Ta", 0.6688, 0.453, 0.936], ["Nb", 0.4059, 0.3085, 0.7337], ["O", 0.6705, 0.6231, 0.9163], ["Nb", 0.4071, 0.0477, 0.7864], ["O", 0.4667, 0.4961, 0.614], ["O", 0.4963, 0.9928, 0.9672], ["O", 0.4539, 0.293, 0.6981], ["O", 0.571, 0.4148, 0.8579], ["Nb", 0.6914, 0.5768, 0.8322], ["O", 0.1793, 0.0079, 0.6612], ["Nb", 0.5165, 0.617, 0.7827], ["O", 0.273, 0.8279, 0.8626], ["Nb", 0.4672, 0.8511, 0.9399], ["O", 0.1407, 0.4532, 0.7413], ["O", 0.5217, 0.0015, 0.6139], ["Nb", 0.8433, 0.7465, 0.8989], ["O", 0.648, 0.9887, 0.9202], ["Nb", 0.2644, 0.9597, 0.8902], ["O", 0.3341, 0.1644, 0.9668], ["Nb", 0.0331, 0.6537, 0.9399], ["Ta", 0.522, 0.2197, 0.856], ["O", 0.0139, 0.7116, 0.6609], ["O", 0.8453, 0.6443, 0.9632], ["O", 0.8485, 0.5798, 0.8242], ["O", 0.1725, 0.3513, 0.6126], ["Nb", 0.1411, 0.667, 0.6418], ["Nb", 0.7086, 0.9989, 0.76], ["O", 0.7194, 0.3089, 0.9164], ["Ta", 0.8374, 0.0354, 0.9407], ["O", 0.2084, 0.2119, 0.7342], ["O", 0.5409, 0.0107, 0.7643], ["Nb", 0.3079, 0.2662, 0.9366], ["Ta", 0.7567, 0.9315, 0.835], ["O", 0.7763, 0.7481, 0.8622], ["O", 0.2591, 0.3833, 0.9085], ["O", 0.7199, 0.9813, 0.7176], ["O", 0.9901, 0.1881, 0.7053], ["O", 0.638, 0.8238, 0.6131], ["O", 0.6412, 0.9773, 0.6609], ["O", 0.819, 0.1637, 0.6133], ["O", 0.6707, 0.345, 0.9675], ["O", 0.507, 0.1654, 0.817], ["O", 0.2103, 0.0114, 0.7867], ["O", 0.6675, 0.8632, 0.9637], ["O", 0.2306, 0.1009, 0.9146], ["O", 0.0057, 0.5116, 0.9658], ["O", 0.5355, 0.8367, 0.8446], ["O", 0.6231, 0.7901, 0.7624], ["O", 0.9735, 0.0118, 0.9651], ["O", 0.5155, 0.1569, 0.6592], ["O", 0.4676, 0.6525, 0.6589], ["Nb", 0.0529, 0.0484, 0.791], ["O", 0.8292, 0.1651, 0.9673], ["O", 0.8188, 0.2264, 0.6689], ["Ta", 0.3494, 0.7465, 0.8347], ["O", 0.4598, 0.4948, 0.7496], ["O", 0.3018, 0.3256, 0.6618], ["O", 0.3283, 0.6666, 0.6125], ["Nb", 0.6843, 0.1745, 0.6392], ["Nb", 0.0608, 0.2705, 0.7445], ["O", 0.3107, 0.1025, 0.861], ["O", 0.2637, 0.5671, 0.8581], ["O", 0.8651, 0.574, 0.9146], ["Nb", 0.311, 0.4739, 0.6402], ["O", 0.8728, 0.9158, 0.9136], ["O", 0.4495, 0.1963, 0.7583], ["O", 0.3379, 0.8636, 0.8051], ["O", 0.0644, 0.8173, 0.902], ["O", 0.8837, 0.9259, 0.6666], ["Nb", 0.2677, 0.5507, 0.8975], ["O", 0.3429, 0.1751, 0.6161], ["O", 0.7736, 0.0488, 0.8649], ["O", 0.0167, 0.5263, 0.6136], ["O", 0.5641, 0.4836, 0.8005], ["O", 0.5093, 0.4722, 0.9626], ["O", 0.7367, 0.0169, 0.8028]]}, "definitions": "The barrier for holes is the channel's valence edge less the insulator's, and that for electrons is the insulator's conduction edge less the channel's. By our own rule, the glass's valence edge passes over one filled level for every 20 anions, which in oxides usually puts it 0.2 to 0.7 eV under the highest, and with nitrogen can put it further. Its conduction edge passes over up to as many empty levels that are spread over fewer than ten atoms.", "run_times": ["r²SCAN and HSE06 on the channel's crystal (8 atoms): 8 s on 16 vCPUs (Intel Xeon).", "melt, quench and vibrations of the glass with PET-MAD, 6 runs (105 atoms): 850 to 2,890 s each on 4 vCPUs (AMD EPYC, Intel Xeon).", "r²SCAN relaxation of the glass in the DFT code, 6 runs (105 atoms): 214 to 764 s each on 16 vCPUs (AMD EPYC, Intel Xeon).", "levels of the glass in the DFT code, once with HSE06 and twice with dielectric-dependent PBE0, 6 runs (105 atoms): 308 to 757 s each on 16 vCPUs (AMD EPYC, Intel Xeon).", "melt and quench of the insulator on the channel with PET-MAD, 10 runs (271 atoms): 1,265 to 3,935 s each on 16 vCPUs (AMD EPYC).", "r²SCAN relaxation of the stack in the DFT code, 10 runs (367 atoms): 213 to 912 s each on 16 vCPUs (AMD EPYC, Intel Xeon)."]}